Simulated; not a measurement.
{"material": "V₃Si on InP(001)", "family": "semiconductors under one contact", "design": {"semiconductor": "InP", "face": "(001)", "contact": "V3Si"}, "name": "V₃Si on InP(001)", "semiconductor": "InP", "semiconductor_face": "(001)", "contact": "V3Si", "contact_structure": "A15", "contact_space_group": "Pm-3n", "spin": "none, so any magnetic order is left out", "terminating_element": null, "segregated_element": null, "method": "Periodic cells of alternating semiconductor and contact, each with two interfaces and its own orientation of the contact, which takes the strain. The learned potential PET-MAD chose each cell's endings and arrangement. Our DFT code then relaxed all but the semiconductor's middle in r²SCAN (PAW, 480 eV). A barrier joins r²SCAN's Fermi level to the bulk's HSE06 band edges through the electrostatic potential in that middle, with spin–orbit coupling in the valence edge. It and the interface energy are means of the cell's two interfaces. The interface energy is against the bulk semiconductor and the strained contact, whose strain energy is the learned potential's, at the chemical potentials given, which are in the middle of any range that is left free, and against the pure element for any added atoms. That with no reservoir has each cell at the potentials that favour it least, of those that the two crystals allow. A relaxation has settled once its forces are under 0.12 eV/Å and the next step promises under 0.03 eV, or once they are under 0.35 eV/Å and two steps have gained under 0.03 eV.", "check_against_measurements": {"summary": "The calculated electron barriers were compared with 84 published values, for cleanly laid metals and a few silicides on 16 semiconductors, and their difference between two semiconductors under one contact was 0.42 eV off (root mean square), or 0.38 eV without two partly finished cases. Diamond, SiC, GaN and ZnO were then set aside, as their barriers had been 0.6 to 1.2 eV off in separate checks of changing the contact, and on the other eleven it was 0.30 eV off, against 0.58 eV for predicting none, with barriers that were 0.16 eV too low on average, and nearly 0.4 eV on ZnS, ZnTe and CdTe. The difference between two contacts on one III–V crystal was worse than predicting none, and so was that between two nitrides or other such compounds on Si or Ge. On Ge, counting a later comparison, six of the seven contacts that were calculated under 0.35 eV measure 0.49 to 0.60. The ordered alloys, InAs, GaSb, AlSb, AlP, BP, BAs, BeTe, CdSe, the polar faces of CdS, compound contacts on any of these but Si and Ge, hole barriers, interface energies and the effect of changing the face are unchecked.", "properties": {"electron barrier": {"bar": "missed, with an error in a change of 0.42 eV, against a bar of 0.40 and 1.50 for predicting no change, once two partly finished cases are counted", "least_change_taken_as_resolved": "0.45 eV"}}, "failed": {"a barrier's change between two contacts on one III–V crystal": "an error in a change of 0.22 eV, against a bar of 0.40 and 0.17 for predicting no change", "a barrier's change between two nitrides or other such compounds on Si or Ge": "an error in a change of 0.36 eV, against a bar of 0.40 and 0.26 for predicting no change"}}, "notes": ["every interface is clean and at 0 K; the search lets the outer 3 to 4 Å of each crystal mix, which for a reactive metal can take up most or all of the contact, as that may be only 11 Å thick", "the search is short and can miss the lowest arrangement, and the barriers have no image lowering or band bending", "the k-mesh is shifted to leave out the zone's centre, so states at a band's very edge aren't sampled; a negative barrier means that the Fermi level lies in the band, and its size is rough", "VASP supplied the band edges' small steps from the k-mesh to the true extrema, and the spin–orbit shift"], "caution": "Some of these results are doubtful; see the notes after them.", "electron_barrier_eV": 0.52, "hole_barrier_eV": 0.82, "hse06_band_gap_eV": 1.34, "interface_energy_J_per_m2": 0.72, "interface_energy_with_no_reservoir_J_per_m2": 1.27, "values_are": "means over the cells", "cells_without_a_result": 0, "barrier_standard_error_eV": 0.14, "barrier_standard_error_is": "from the 0.14 eV by which such a contact's cells usually scatter", "chemical_potentials_against_the_elements_eV": {"In": -0.38, "P": -0.38, "V": -0.34, "Si": -1.01}, "cells": [{"contact_face": "(100)", "contact_strains_percent": [-0.2, -0.2], "area_angstrom2": 87.1, "formula": "In40P46Si18V65", "electron_barrier_eV": 0.52, "hole_barrier_eV": 0.82, "interface_energy_J_per_m2": 0.72, "k_mesh": [4, 4, 1], "largest_force_eV_per_angstrom": 0.118, "relaxation_settled": true, "thickest_mixed_layer_angstrom": 2.2, "contact_atoms": 83, "contact_atoms_over_3.6_angstrom_from_the_semiconductors": 49, "structure_from_the_learned_potential": {"lattice_angstrom": [[4.174, 8.349, 0.0], [-8.349, 4.174, 0.0], [0.756, -3.191, 37.953]], "species": ["V", "V", "V", "V", "V", "V", "P", "V", "V", "V", "Si", "V", "V", "V", "Si", "Si", "V", "V", "V", "V", "P", "P", "V", "P", "P", "In", "In", "In", "In", "In", "P", "P", "P", "P", "P", "In", "In", "In", "In", "In", "P", "P", "P", "P", "P", "In", "In", "In", "In", "In", "P", "P", "P", "P", "P", "In", "In", "In", "In", "In", "P", "P", "P", "P", "P", "In", "In", "In", "In", "In", "P", "P", "P", "P", "P", "In", "In", "In", "In", "In", "P", "P", "P", "P", "P", "In", "In", "In", "In", "In", "P", "P", "P", "P", "P", "In", "In", "In", "In", "In", "P", "P", "P", "P", "P", "V", "V", "V", "V", "V", "Si", "V", "V", "Si", "V", "V", "P", "V", "V", "V", "Si", "V", "V", "V", "V", "V", "V", "V", "V", "V", "V", "V", "V", "Si", "Si", "Si", "Si", "V", "V", "V", "V", "V", "V", "V", "V", "V", "V", "V", "V", "Si", "Si", "Si", "Si", "V", "V", "V", "V", "V", "V", "V", "V", "V", "V", "V", "V", "Si", "Si", "Si", "Si"], "cartesian_positions_angstrom": [[-4.448, 7.787, -15.389], [-2.354, 1.566, -15.368], [-6.52, 3.646, -15.353], [-0.275, 5.714, -15.352], [2.363, 5.729, -14.471], [-2.909, 5.696, -14.412], [-5.482, 5.731, -14.411], [3.399, 7.805, -14.394], [-0.764, 9.886, -14.368], [-1.812, 7.772, -14.366], [0.787, 7.798, -14.364], [0.304, 1.544, -14.32], [1.318, 3.639, -14.314], [-3.964, 3.627, -14.302], [-1.309, 3.633, -14.293], [-3.385, 9.865, -14.275], [-2.356, 1.53, -13.052], [-0.261, 5.754, -13.024], [-4.546, 7.611, -12.99], [-6.58, 3.518, -12.94], [-2.443, 6.7, -12.342], [1.98, 4.854, -12.321], [-4.645, 10.704, -12.268], [-0.288, 0.513, -12.251], [-4.432, 2.515, -12.24], [-5.734, 6.323, -10.666], [-2.43, 10.407, -10.487], [-2.166, 2.082, -10.386], [1.421, 6.17, -10.045], [-1.423, 6.264, -10.05], [-6.225, 4.223, -9.024], [-2.055, 8.429, -8.852], [2.076, 8.349, -8.851], [-2.092, 4.124, -8.833], [-6.304, 8.191, -8.832], [0.011, 8.414, -7.32], [-4.24, 4.199, -7.421], [-4.19, 8.363, -7.401], [0.076, 0.006, -7.466], [-0.005, 4.08, -7.317], [-4.174, 2.146, -5.883], [-4.169, 6.272, -5.916], [-4.165, 10.458, -5.934], [-0.003, 2.011, -5.874], [-0.006, 6.251, -5.922], [2.087, 6.262, -4.428], [-2.087, 2.087, -4.428], [-2.087, 6.262, -4.428], [-2.087, 10.436, -4.428], [-6.262, 6.262, -4.428], [2.087, 8.349, -2.952], [-2.087, 4.174, -2.952], [-2.087, 8.349, -2.952], [-6.262, 4.174, -2.952], [2.087, 4.174, -2.952], [-4.174, 8.349, -1.476], [0.0, 0.0, -1.476], [0.0, 4.174, -1.476], [0.0, 8.349, -1.476], [-4.174, 4.174, -1.476], [-4.174, 10.436, 0.0], [0.0, 2.087, 0.0], [0.0, 6.262, 0.0], [-4.174, 2.087, 0.0], [-4.174, 6.262, 0.0], [-2.087, 6.262, 1.476], [-2.087, 10.436, 1.476], [-6.262, 6.262, 1.476], [2.087, 6.262, 1.476], [-2.087, 2.087, 1.476], [-2.087, 8.349, 2.952], [-6.262, 4.174, 2.952], [2.087, 4.174, 2.952], [2.087, 8.349, 2.952], [-2.087, 4.174, 2.952], [0.0, 4.174, 4.428], [0.0, 8.349, 4.428], [-4.174, 4.174, 4.428], [-4.174, 8.349, 4.428], [0.0, 0.0, 4.428], [0.021, 6.26, 5.904], [-4.197, 2.09, 5.901], [-4.172, 6.253, 5.921], [-4.236, 10.441, 5.898], [0.05, 2.086, 5.896], [-6.237, 6.204, 7.437], [2.062, 6.338, 7.446], [-2.06, 2.068, 7.321], [-2.06, 6.202, 7.368], [-2.154, 10.488, 7.349], [-2.047, 8.346, 8.752], [-2.084, 4.12, 8.836], [2.064, 4.196, 8.892], [2.14, 8.422, 8.933], [-6.354, 4.137, 8.953], [-0.029, 9.07, 10.184], [-4.113, 8.381, 10.205], [-0.012, 3.553, 10.283], [-4.199, 3.642, 10.354], [-0.007, 0.279, 10.684], [-3.715, 10.181, 12.106], [-5.908, 5.491, 12.266], [0.426, 7.655, 12.304], [-1.723, 3.599, 12.365], [-3.556, 7.148, 12.429], [0.35, 2.318, 12.83], [-3.711, 4.728, 12.978], [-1.654, 8.758, 13.001], [2.569, 6.827, 13.015], [-4.202, 8.818, 14.212], [1.557, 4.601, 14.243], [-5.246, 6.717, 14.256], [-3.1, 10.874, 14.302], [-0.572, 0.453, 14.336], [0.962, 8.812, 14.362], [-1.029, 4.581, 14.378], [-4.725, 2.535, 14.388], [-2.174, 2.525, 14.386], [-6.275, 4.561, 14.374], [0.015, 6.684, 14.396], [-2.542, 6.659, 14.439], [0.484, 2.524, 15.32], [2.58, 6.711, 15.316], [-1.587, 8.806, 15.337], [-3.691, 4.609, 15.368], [-7.862, 4.097, 16.642], [-3.697, 2.013, 16.648], [-5.778, 8.278, 16.589], [-1.574, 6.17, 16.695], [-1.596, 0.966, 16.647], [-5.768, 3.047, 16.639], [0.514, 5.124, 16.606], [-3.688, 7.23, 16.617], [-3.686, 9.833, 16.596], [0.494, 7.752, 16.666], [-5.776, 5.673, 16.613], [-1.596, 3.567, 16.657], [2.589, 6.702, 17.777], [-1.61, 8.794, 17.791], [0.495, 2.525, 17.764], [-3.693, 4.625, 17.782], [-3.17, 10.874, 18.96], [1.01, 8.79, 18.976], [-5.253, 6.709, 18.942], [-1.075, 4.62, 18.967], [-6.298, 4.62, 18.954], [-2.121, 2.526, 18.969], [-4.206, 8.801, 18.946], [-0.033, 6.704, 18.976], [-0.555, 0.442, 18.975], [-4.735, 2.53, 18.973], [1.532, 4.617, 18.949], [-2.649, 6.71, 18.972], [2.575, 6.7, 20.155], [-1.599, 8.788, 20.16], [0.49, 2.532, 20.147], [-3.683, 4.618, 20.147], [-7.866, 4.098, 21.32], [-3.693, 2.008, 21.294], [-5.772, 8.272, 21.263], [-1.603, 6.184, 21.317], [-1.59, 0.954, 21.312], [-5.764, 3.055, 21.307], [0.486, 5.138, 21.292], [-3.671, 7.225, 21.306], [-3.678, 9.845, 21.294], [0.488, 7.753, 21.302], [-5.782, 5.647, 21.268], [-1.598, 3.57, 21.28]]}, "structure_relaxed_in_r2scan": {"lattice_angstrom": [[4.174, 8.349, 0.0], [-8.349, 4.174, 0.0], [0.765, -3.191, 37.982]], "species": ["V", "V", "V", "V", "V", "V", "P", "V", "V", "V", "Si", "V", "V", "V", "Si", "Si", "V", "V", "V", "V", "P", "P", "V", "P", "P", "In", "In", "In", "In", "In", "P", "P", "P", "P", "P", "In", "In", "In", "In", "In", "P", "P", "P", "P", "P", "In", "In", "In", "In", "In", "P", "P", "P", "P", "P", "In", "In", "In", "In", "In", "P", "P", "P", "P", "P", "In", "In", "In", "In", "In", "P", "P", "P", "P", "P", "In", "In", "In", "In", "In", "P", "P", "P", "P", "P", "In", "In", "In", "In", "In", "P", "P", "P", "P", "P", "In", "In", "In", "In", "In", "P", "P", "P", "P", "P", "V", "V", "V", "V", "V", "Si", "V", "V", "Si", "V", "V", "P", "V", "V", "V", "Si", "V", "V", "V", "V", "V", "V", "V", "V", "V", "V", "V", "V", "Si", "Si", "Si", "Si", "V", "V", "V", "V", "V", "V", "V", "V", "V", "V", "V", "V", "Si", "Si", "Si", "Si", "V", "V", "V", "V", "V", "V", "V", "V", "V", "V", "V", "V", "Si", "Si", "Si", "Si"], "cartesian_positions_angstrom": [[-4.434, 7.784, -15.43], [-2.355, 1.567, -15.393], [-6.508, 3.637, -15.367], [-0.286, 5.712, -15.369], [2.37, 5.736, -14.467], [-2.886, 5.685, -14.414], [-5.489, 5.748, -14.454], [3.408, 7.785, -14.403], [-0.769, 9.874, -14.38], [-1.824, 7.789, -14.388], [0.776, 7.802, -14.365], [0.28, 1.536, -14.367], [1.321, 3.659, -14.339], [-3.959, 3.634, -14.342], [-1.303, 3.623, -14.301], [-3.39, 9.859, -14.305], [-2.341, 1.536, -13.042], [-0.29, 5.752, -12.992], [-4.577, 7.584, -12.964], [-6.607, 3.477, -12.905], [-2.473, 6.734, -12.336], [1.967, 4.835, -12.328], [-4.653, 10.684, -12.265], [-0.284, 0.511, -12.266], [-4.44, 2.53, -12.241], [-5.694, 6.326, -10.612], [-2.389, 10.39, -10.471], [-2.162, 2.102, -10.38], [1.479, 6.175, -10.074], [-1.378, 6.273, -10.076], [-6.23, 4.225, -9.02], [-2.053, 8.417, -8.858], [2.069, 8.37, -8.856], [-2.088, 4.143, -8.847], [-6.298, 8.209, -8.815], [0.008, 8.419, -7.323], [-4.236, 4.201, -7.421], [-4.185, 8.359, -7.393], [0.072, 0.011, -7.464], [-0.006, 4.085, -7.317], [-4.174, 2.152, -5.884], [-4.17, 6.27, -5.912], [-4.165, 10.459, -5.935], [-0.007, 2.017, -5.874], [-0.006, 6.256, -5.922], [2.087, 6.262, -4.428], [-2.087, 2.087, -4.428], [-2.087, 6.262, -4.428], [-2.087, 10.436, -4.428], [-6.262, 6.262, -4.428], [2.087, 8.349, -2.952], [-2.087, 4.174, -2.952], [-2.087, 8.349, -2.952], [-6.262, 4.174, -2.952], [2.087, 4.174, -2.952], [-4.174, 8.349, -1.476], [0.0, 0.0, -1.476], [0.0, 4.174, -1.476], [0.0, 8.349, -1.476], [-4.174, 4.174, -1.476], [-4.174, 10.436, 0.0], [0.0, 2.087, 0.0], [0.0, 6.262, 0.0], [-4.174, 2.087, 0.0], [-4.174, 6.262, 0.0], [-2.087, 6.262, 1.476], [-2.087, 10.436, 1.476], [-6.262, 6.262, 1.476], [2.087, 6.262, 1.476], [-2.087, 2.087, 1.476], [-2.087, 8.349, 2.952], [-6.262, 4.174, 2.952], [2.087, 4.174, 2.952], [2.087, 8.349, 2.952], [-2.087, 4.174, 2.952], [0.0, 4.174, 4.428], [0.0, 8.349, 4.428], [-4.174, 4.174, 4.428], [-4.174, 8.349, 4.428], [0.0, 0.0, 4.428], [0.018, 6.26, 5.904], [-4.208, 2.088, 5.902], [-4.185, 6.255, 5.92], [-4.251, 10.439, 5.902], [0.046, 2.09, 5.897], [-6.244, 6.208, 7.441], [2.045, 6.339, 7.458], [-2.07, 2.072, 7.31], [-2.068, 6.216, 7.351], [-2.168, 10.485, 7.346], [-2.072, 8.344, 8.756], [-2.121, 4.137, 8.815], [2.056, 4.186, 8.928], [2.115, 8.434, 8.93], [-6.388, 4.138, 8.941], [-0.057, 9.075, 10.175], [-4.114, 8.412, 10.231], [-0.064, 3.567, 10.246], [-4.242, 3.657, 10.311], [-0.042, 0.26, 10.68], [-3.686, 10.21, 12.109], [-5.9, 5.478, 12.243], [0.438, 7.66, 12.285], [-1.678, 3.636, 12.348], [-3.61, 7.132, 12.44], [0.379, 2.289, 12.812], [-3.713, 4.633, 12.987], [-1.6, 8.819, 13.002], [2.576, 6.863, 12.97], [-4.172, 8.792, 14.237], [1.572, 4.604, 14.243], [-5.245, 6.697, 14.287], [-3.089, 10.863, 14.321], [-0.555, 0.44, 14.318], [0.982, 8.812, 14.36], [-1.026, 4.584, 14.395], [-4.705, 2.526, 14.415], [-2.118, 2.538, 14.376], [-6.236, 4.564, 14.375], [0.012, 6.671, 14.373], [-2.529, 6.657, 14.415], [0.486, 2.497, 15.309], [2.6, 6.732, 15.312], [-1.573, 8.795, 15.345], [-3.674, 4.605, 15.362], [-7.865, 4.108, 16.616], [-3.695, 2.011, 16.64], [-5.771, 8.283, 16.594], [-1.572, 6.178, 16.68], [-1.575, 0.952, 16.612], [-5.758, 3.043, 16.621], [0.54, 5.116, 16.595], [-3.677, 7.224, 16.594], [-3.674, 9.837, 16.617], [0.5, 7.752, 16.667], [-5.769, 5.663, 16.64], [-1.587, 3.562, 16.683], [2.581, 6.7, 17.789], [-1.595, 8.788, 17.801], [0.508, 2.528, 17.797], [-3.684, 4.619, 17.8], [-3.165, 10.896, 18.978], [1.022, 8.799, 18.981], [-5.243, 6.706, 18.955], [-1.068, 4.625, 18.985], [-6.302, 4.615, 18.98], [-2.117, 2.52, 18.978], [-4.194, 8.79, 18.954], [-0.037, 6.696, 18.977], [-0.552, 0.446, 18.978], [-4.727, 2.528, 18.975], [1.541, 4.615, 18.959], [-2.638, 6.709, 18.976], [2.584, 6.696, 20.14], [-1.592, 8.794, 20.152], [0.494, 2.536, 20.148], [-3.677, 4.618, 20.139], [-7.871, 4.108, 21.344], [-3.695, 2.013, 21.327], [-5.771, 8.277, 21.278], [-1.6, 6.181, 21.337], [-1.582, 0.947, 21.346], [-5.757, 3.056, 21.329], [0.494, 5.133, 21.321], [-3.658, 7.221, 21.314], [-3.667, 9.844, 21.292], [0.494, 7.75, 21.302], [-5.77, 5.655, 21.277], [-1.595, 3.563, 21.286]]}}], "notes_on_the_results": {"notes": ["in cell 1 the two interfaces together are rich in the semiconductor's anions, as the search could choose among a face's endings and add atoms; a real contact with fewer to draw on could have another barrier", "in its cell the two crystals have mixed, so the interface isn't abrupt: the barrier there is that of the mixed layer found, and not of the contact's own crystal and face, and the interface energy includes the heat of that reaction, as far as this thin cell and short search let it go", "the search could add or remove atoms at the chemical potentials given, as if from a reservoir, and the interface energy includes what that gained; had the two crystals been their only source, with pure elements left over, the same cells would give 1.27 J/m², or less if those elements reacted in turn"]}, "run_times": ["structure search with the learned potential PET-MAD (169 atoms): 964 s on 16 vCPUs (AMD EPYC).", "r²SCAN relaxation in our DFT code (169 atoms): 159 s on 16 vCPUs (AMD EPYC).", "r²SCAN single point in our DFT code (169 atoms): 619 s on 60 vCPUs (Intel Xeon)."]}